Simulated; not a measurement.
{"material": "amorphous Ga₃₈Sn₃₃In₂₉ oxide", "nominal_atomic_percent": {"Ga": 14.26, "In": 10.88, "O": 62.48, "Sn": 12.38}, "how_its_cells_were_made": "The learned potential PET-MAD-S 1.6 cooled 6 melts of about 101 atoms (starting temperature 3300 to 3800 K) at 74 to 84 K/ps, with its pressure corrected to DFT's, to 45% of their starting temperature, and then to 300 K in a few ps. VASP, in r²SCAN+rVV10 without spin, then relaxed each glass's atoms and volume at 0 K. Springs kept the hot anions from pairing. So fast a quench leaves more disorder than a real glass has, and the composition may really crystallise or unmix.", "cells": 6, "density": {"method": "The volume that VASP's r²SCAN+rVV10 gave after the learned potential's quench.", "known_error": "It was 4% from the measured density (root mean square) in 45 oxide glasses and dense films.", "g_per_cm3": 6.22}, "thermal_conductivity": {"method": "Calculated by the harmonic theory of Allen and Feldman, in r²SCAN+rVV10 without spin, by our plane-wave PAW DFT code. That relaxed each cell's atoms again at its volume, to 0.003 eV/Å, and found its force constants by perturbation theory, at 500 eV and Γ. They were interpolated to 4×4×4 wavevectors, with the long-ranged forces of the Born charges. A mode's diffusivity sums its couplings to the others by the heat flux, and we gave that sum's delta function a Gaussian's standard deviation of 1 to 1.1 meV, which is four spacings of the lower half of the modes. The modes have Bose–Einstein statistics, and the structure is frozen at every temperature. Anharmonicity, the long free paths of sound waves, any electrons' heat and a film's interfaces are left out.", "known_error": "It usually reads low, and it failed its check on films. For about 55 bulk oxide glasses at room temperature, it gave a median 0.8 of the measured value, and 0.65 to 1.1 for eight in ten. About a quarter of those were measured as diffusivities, which we multiplied by our own heat capacities. For 19 oxide and nitride films the median was 0.8 too, but that range was 0.5 to 1.6, and it predicted the changes between one laboratory's films no better than assuming none. In–Zn and In–Ga–Zn oxides read 0.45 to 0.75, and no oxide of Hf or Zr could be checked. Other temperatures are nearly unchecked, and the cold values can be much lower still, as Si₃N₄'s was at 100 K.", "numerical_tests": "In tests on three to fourteen oxide cells each, other k-points, a higher cutoff or HSE06 moved the value at 300 K by under 2%. Twice the atoms moved Al₂O₃'s by 2%, and SiO₂'s by −1 ± 8%. VASP's force constants, with our own sum, agreed within 3% in two cells.", "at_300_k_w_per_m_k": 0.796, "its_standard_error_over_the_cells": 0.01, "by_cell_at_300_k_w_per_m_k": {"1": 0.839, "2": 0.79, "3": 0.815, "4": 0.812, "5": 0.754, "6": 0.763}, "thermal_diffusivity_at_300_k_mm2_per_s": 0.319, "by_temperature_w_per_m_k": {"100 K": 0.432, "150 K": 0.576, "200 K": 0.676, "250 K": 0.746, "300 K": 0.796, "400 K": 0.857, "500 K": 0.891, "600 K": 0.911}}, "minimum_thermal_conductivity": {"method": "Cahill and Pohl's formula, for comparison, with the speeds of sound from Voigt's averages of VASP's r²SCAN+rVV10 elastic constants. For those a learned potential proposed how the ions follow a strain.", "known_error": "For about 75 oxides and nitrides, the value at 300 K was a median 1.0 times the measured one, and 0.7 to 1.6 for eight in ten. Such cells' Young's moduli average about a fifth under the measured ones, so the speeds are probably a tenth low.", "longitudinal_and_transverse_speeds_km_per_s": [5.1, 2.6], "at_300_k_w_per_m_k": 0.94, "at_high_temperature_w_per_m_k": 1.1}, "thermodynamics": {"method": "Our harmonic sums over the same r²SCAN+rVV10 modes of our DFT code, at constant volume.", "known_error": "They weren't checked against measurements. They leave out anharmonicity, expansion, the glass transition and the configurational entropy.", "heat_capacity_j_per_g_k": {"100 K": 0.17, "150 K": 0.253, "200 K": 0.317, "250 K": 0.366, "300 K": 0.401, "400 K": 0.447, "500 K": 0.473, "600 K": 0.488}, "vibrational_entropy_at_300_k_j_per_k_and_mole_of_atoms": 20.2, "zero_point_energy_mev_per_atom": 67.4}, "vibrations": {"method": "Our sums over the same harmonic r²SCAN+rVV10 modes and Allen–Feldman diffusivities of our DFT code, with the cells pooled. A participation ratio is 1 where all atoms share a mode's energy equally.", "known_error": "They weren't checked against measurements. In four cells of various glasses, VASP's wavenumbers agreed within about 5 cm⁻¹ (root mean square). So small a cell describes the lowest band poorly, and overstates a localised mode's participation ratio.", "columns": ["per cent of the modes", "their mean diffusivity in mm²/s", "per cent of the conductivity at 300 K", "their mean participation ratio at Γ", "per cent of the infrared intensity at Γ, by the Born charges of every cell"], "by_wavenumber_per_cm": {"0 to 50": [1.6, 0.884, 5.9, 0.17, 0.2], "50 to 100": [7.6, 0.496, 15.4, 0.27, 1.0], "100 to 150": [10.3, 0.432, 17.9, 0.33, 1.9], "150 to 200": [9.7, 0.378, 14.3, 0.38, 3.9], "200 to 250": [9.1, 0.317, 10.9, 0.4, 6.0], "250 to 300": [8.1, 0.26, 7.5, 0.39, 7.5], "300 to 350": [6.8, 0.217, 5.0, 0.35, 8.0], "350 to 400": [5.8, 0.201, 3.7, 0.27, 8.7], "400 to 450": [5.4, 0.211, 3.3, 0.23, 11.4], "450 to 500": [5.9, 0.233, 3.7, 0.25, 12.5], "500 to 550": [5.8, 0.254, 3.7, 0.25, 12.7], "550 to 600": [5.8, 0.234, 3.1, 0.24, 9.0], "600 to 650": [5.3, 0.217, 2.4, 0.22, 7.1], "650 to 700": [4.9, 0.201, 1.8, 0.19, 4.5], "700 to 750": [4.4, 0.138, 1.0, 0.14, 3.5], "750 to 800": [2.8, 0.07, 0.3, 0.07, 1.7], "800 to 850": [0.6, 0.012, 0.0, 0.03, 0.3]}}, "dielectric_response": {"method": "Perturbation theory in r²SCAN+rVV10 by our DFT code, on a shifted 2×2×2 mesh, with the ions' part from the harmonic modes at Γ. One soft mode can dominate that part in a cell, so these are medians over every cell.", "known_error": "These weren't themselves checked against measurements. In 356 oxide cells both constants were a median 2% above those of a method in VASP, whose static constant erred by about 25% against measured oxides. That one was 1.6 to 1.8 times too high for five of nine films with much La or Zr, and only 0.4 to 0.6 of the four highest measured constants, those of Nb₂O₅, SrTa₂O₆, LaLuO₃ and a bismuth borate.", "electronic_dielectric_constant": 4.09, "static_dielectric_constant": 14.4, "mean_born_charges_e": {"Ga": 3.04, "In": 3.3, "O": -2.06, "Sn": 3.99}}, "run_times": ["r²SCAN+rVV10 relaxation, perturbation theory with a field and Allen–Feldman sums in our DFT code, 6 runs (96 to 104 atoms): 588 to 814 s each on 16 vCPUs (AMD EPYC)."]}